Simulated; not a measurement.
{"formula": "Si2CN4", "space_group": "Aea2", "property": "a dopant's or impurity's charge states, levels and formation energy", "of": {"defect": "Zn on Si's site"}, "series": ["Guests on Si's site in Si2CN4 (Aea2)", "Zn on Si's site in different crystals"], "results": {"r²SCAN": {"method": {"name": "r²SCAN supercell at one k-point, searched from several starting structures in PBEsol, corrected for its size, and set against HSE06's band edges, with the energies of the states that are stable or nearly so from a larger supercell of 168 atoms", "program": "VASP 6.6.1 for the supercells and the alignment of the band edges, and our DFT code for the host's permittivities, gap in HSE06 and competing phases, with our own scripts for the search, the relaxations and the size correction", "known_error": "As it's run here, against 16 measured levels of s and p elements on a site (12 in Si or Ge), this method was 0.09 eV off on average, or 7% of the gap (34% at worst), where guessing mid-gap is 31% off. That passed our mark. It gave no value for 2 more. The tests of the method as it's run here weren't blind: the calculation, and our rules for which values count, were refined after results on those cases had been seen, though nothing was fitted to them. Localised holes have come out as much as 0.8 eV too deep, which for Zn in Ga₂O₃ was 108% of the measured depth. Formation energies were checked only for 8 interstitial 3d metals in Si, and were 0.43 eV (16%) from measured ones on average, and mostly too low.", "formation_energies": "They are VASP's, all lowered by 0.05 eV, which is our DFT code's difference from it on single points at a charge of −2, each with its own elements. That is because VASP's PAW files here are lighter."}, "values": {"host_band_gap_in_HSE06_eV": 5.77, "stable_charges": [0, -1, -2], "further_charges_may_be_stable": true, "transition_levels": [{"charges": "0/-1", "above_valence_band_eV": null, "below_conduction_band_eV": null}, {"charges": "-1/-2", "rests_on": "the carrier's orbital in the distorted cell without it, which avoids self-interaction", "above_valence_band_eV": 2.41, "below_conduction_band_eV": 3.36, "kind": "hole localised at the defect"}], "formation_energy_with_fermi_level_at_valence_band_top_eV": {"0": null, "-1": 5.05, "-2": 7.46}, "formation_energy_with_fermi_level_in_mid_gap_eV": 1.69, "growth_for_these_energies": {"chemical_potentials_from_elements_at_0_K_eV": {"Zn": -0.88, "Si": -2.98}, "in_equilibrium_with": ["the phases into which the crystal would decompose, in its place", "solid ZnSiN₂ from the Materials Project", "solid Si₃N₄ from the Materials Project"]}, "unpaired_electrons": {"-1": 1, "-2": 0}, "capture_of_a_carrier": {"charge_before": -1, "captures": "electron", "zero_phonon_line_eV": 3.36, "relaxation_energy_eV": 0.7, "mean_phonon_energy_meV": 98, "huang_rhys_factor": 7.1, "classical_barrier_to_nonradiative_capture_eV": 2.53, "emission_peak_if_radiative_eV": 2.66, "emission_width_at_300_K_eV": 0.63}}, "bader_charges": {"method": "Bader's partition of r²SCAN's density in our DFT code, on VASP's structures and spins, in units of e. They are usually much smaller than formal charges.", "by_the_cell's_charge": {"+2": {"guest": 1.2, "atom_that_it_replaces": 3.25, "nearest_neighbours": [{"element": "N", "count": 2, "mean_charge": -1.78, "in_the_perfect_crystal": -2.11}]}, "−2": {"guest": 1.23, "atom_that_it_replaces": 3.25, "nearest_neighbours": [{"element": "N", "count": 4, "mean_charge": -2.07, "in_the_perfect_crystal": -2.26}]}, "−4": {"guest": 1.22, "atom_that_it_replaces": 3.25, "nearest_neighbours": [{"element": "N", "count": 4, "mean_charge": -2.08, "in_the_perfect_crystal": -2.26}]}}}, "second_code": {"method": "Our DFT code repeated the stable states in r²SCAN as single points on VASP's structures and spins, with its own PAW files and its own energies of the elements. It then searched each for a lower electronic state, with the spin free and the atoms held. The structures, the band edges, any change in a larger supercell and any hydrogen-like estimate are taken from the first calculation, so those aren't checked. For a localised carrier only the closed shell at its structure was repeated, since its energy is taken from that.", "levels_above_valence_band": {"(−1/−2)": {"VASP_eV": 2.41, "dft_eV": 2.41, "difference_as_percent_of_the_gap": 0.0}}, "formation_energy_from_the_elements_in_mid_gap": {"VASP_eV": 3.84, "dft_eV": 3.79, "difference_as_percent": -1.3}, "search_by_charge": {"+2": "It found no state more than 0.05 eV lower.", "−2": "It found no state more than 0.05 eV lower.", "−4": "It found no state more than 0.05 eV lower."}}}, "HSE06": {"method": {"name": "HSE06 supercell at one k-point, with the atoms relaxed from where r²SCAN left them after a search in PBEsol, and also from where the other hybrid did, and from its own state with a further hole, and corrected for its size, with r²SCAN's changes of energy in a larger supercell of 168 atoms", "program": "Our DFT code, after the semilocal runs in VASP 6.6.1, with our own scripts for the search, the relaxations and the size correction", "known_error": "As it's run here, against 18 measured levels of s and p elements on a site (13 in Si or Ge), this method was 0.08 eV off on average, or 9% of the gap (36% at worst), and mostly too high, where guessing mid-gap is 32% off. That passed our mark. The tests of the method as it's run here weren't blind: the calculation, and our rules for which values count, were refined after results on those cases had been seen, though nothing was fitted to them. It usually binds a localised hole less deeply than the study in r²SCAN does."}, "values": {"host_band_gap_eV": 5.78, "stable_charges": null, "transition_levels": [{"charges": "+4/+3", "above_valence_band_eV": null, "below_conduction_band_eV": null}, {"charges": "+3/+2", "above_valence_band_eV": null, "below_conduction_band_eV": null}, {"charges": "+2/0", "above_valence_band_eV": null, "below_conduction_band_eV": null}, {"charges": "0/-1", "above_valence_band_eV": null, "below_conduction_band_eV": null}, {"charges": "-1/-2", "above_valence_band_eV": null, "below_conduction_band_eV": null}, {"charges": "-2/-4", "above_valence_band_eV": null, "below_conduction_band_eV": null}]}}, "DD-RSH-CAM": {"method": {"name": "DD-RSH-CAM supercell at one k-point, with the atoms relaxed from where r²SCAN left them after a search in PBEsol, and also from where the other hybrid did, and corrected for its size, with r²SCAN's changes of energy in a larger supercell of 168 atoms", "program": "Our DFT code, after the semilocal runs in VASP 6.6.1, with our own scripts for the search, the relaxations and the size correction", "known_error": "As it's run here, against 16 measured levels of s and p elements on a site (13 in Si or Ge), this method was 0.10 eV off on average, or 10% of the gap (42% at worst), and mostly too high, where guessing mid-gap is 31% off. That passed our mark. It gave no value for 2 more. The tests of the method as it's run here weren't blind: the calculation, and our rules for which values count, were refined after results on those cases had been seen, though nothing was fitted to them. Localised holes have come out over 1 eV too deep, which for Li in MgO is over 150% of the measured depth."}, "values": {"host_band_gap_eV": 7.46, "stable_charges": null, "transition_levels": [{"charges": "+4/+3", "above_valence_band_eV": null, "below_conduction_band_eV": null}, {"charges": "+3/+1", "above_valence_band_eV": null, "below_conduction_band_eV": null}, {"charges": "+1/0", "above_valence_band_eV": null, "below_conduction_band_eV": null}, {"charges": "0/-1", "above_valence_band_eV": null, "below_conduction_band_eV": null}, {"charges": "-1/-2", "above_valence_band_eV": null, "below_conduction_band_eV": null}, {"charges": "-2/-4", "above_valence_band_eV": null, "below_conduction_band_eV": null}]}}}, "agreement": "This defect has settled charges or levels only in r²SCAN, so no other functional confirms them.", "formation_energy_from_the_elements_in_mid_gap": {"about": "The guest comes from its element at 0 K, and any atom that it replaces returns to its own, so no compound limits their chemical potentials. The Fermi level is in the middle of HSE06's gap, and each method has its own lowest charge there. The elements have r²SCAN's structures and magnetic orders in each method, but for weak moments and moves worth under 0.05 eV, and any change that r²SCAN found in a larger supercell is added in each, unless the notes on HSE06 say otherwise. Unless it's noted otherwise, the r²SCAN and rev-vdW-DF2 values are VASP's, shifted by our DFT code's difference from it on single points in r²SCAN. The HSE06 value comes from the same code and supercells as its levels, with no dispersion forces. The rev-vdW-DF2 value comes from single points in VASP on r²SCAN's structures and spins, at each charge within 0.5 eV of the lowest in r²SCAN. HSE06's and rev-vdW-DF2's formation energies haven't been checked against measurements.", "r²SCAN": {"program": "VASP, shifted towards our DFT code", "charge": -2, "energy_eV": 3.79}, "HSE06": {"program": "our DFT code", "charge": -2, "energy_eV": 3.8, "by_charge_with_fermi_level_at_valence_band_top_eV": {"−2": 9.59}}, "rev-vdW-DF2": {"program": "VASP, shifted towards our DFT code", "charge": -2, "energy_eV": 3.56}, "agreement": {"on_the_sign": "they agree", "spread_eV": 0.24, "spread_as_percent_of_the_mean_size": 6}}, "explaining_quantities": {"about": "These are for the first supercell, and the charges that came out stable, except those whose energy is only an estimate. Each functional relaxes from the last one's structure, and stops once it's predicted to gain under 8 meV more (16 in r²SCAN, after its first step), so distances may be a few hundredths of an Å off its own minimum, or still the last one's. One k-point can split bonds that should be equal, by as much as 6% for a soft centre in a narrow gap, and so a splitting of that size doesn't show a real distortion. A guest's move off its site may be false too. Orbitals are Kohn–Sham ones at the supercell's one k-point, which misses the band edges, and count from that functional's own valence-band top with no correction for the cell's charge, so they aren't transition levels. The nearest atoms needn't all be bonded.", "host_band_edges_on_r²SCAN's_structure_with_the_mean_potentials_aligned": {"r²SCAN": {"valence_band_top_eV": 0.0, "conduction_band_bottom_eV": 4.94}, "HSE06": {"valence_band_top_eV": -0.61, "conduction_band_bottom_eV": 5.17}}, "host_static_permittivity_in_r²SCAN_principal_values": [5.0, 5.1, 8.9], "r²SCAN": {"moments_and_shares": "within VASP's atomic spheres", "nearest_atoms_of_the_replaced_atom_Å": {"N": [1.69, 1.72, 1.73, 1.73]}, "by_charge": {"+2": {"is_settled": false, "nearest_atoms_Å": {"N": [1.83, 1.84, 2.59], "C": [2.5]}, "guest_off_its_site_Å": 1.52, "largest_move_of_a_host_atom_Å": 1.26, "the_cell's_moment_μB": 0, "highest_filled_orbital": {"eV": 0.08, "percent_on_the_guest": 3}, "lowest_empty_orbital": {"eV": 1.45, "percent_on_the_guest": 1}}, "-1": {"nearest_atoms_Å": {"N": [1.93, 1.94, 1.96, 2.0]}, "guest_off_its_site_Å": 0.12, "largest_move_of_a_host_atom_Å": 0.63, "percent_of_the_trapped_carrier_on_the_guest": 4}, "-2": {"nearest_atoms_Å": {"N": [1.94, 1.96, 1.98, 2.02]}, "guest_off_its_site_Å": 0.21, "largest_move_of_a_host_atom_Å": 0.71, "the_cell's_moment_μB": 0, "highest_filled_orbital": {"eV": 0.6, "percent_on_the_guest": 10}, "lowest_empty_orbital": {"eV": 5.12, "percent_on_the_guest": 0}}, "-4": {"is_settled": false, "nearest_atoms_Å": {"N": [1.94, 1.95, 1.97, 2.02]}, "guest_off_its_site_Å": 0.17, "largest_move_of_a_host_atom_Å": 1.12, "the_cell's_moment_μB": 0, "highest_filled_orbital": {"eV": 1.35, "percent_on_the_guest": 0}, "lowest_empty_orbital": {"eV": 4.39, "percent_on_the_guest": 0}}}}, "HSE06": {"moments_and_shares": "Hirshfeld's and Voronoi's, in our DFT code", "nearest_atoms_of_the_replaced_atom_Å": {"N": [1.69, 1.72, 1.73, 1.73]}, "by_charge": {"+4": {"is_settled": false, "nearest_atoms_Å": {"N": [1.83, 1.95, 2.26, 2.36]}, "guest_off_its_site_Å": 1.72, "largest_move_of_a_host_atom_Å": 1.86, "the_cell's_moment_μB": 0, "highest_filled_orbital": {"eV": 0.11, "percent_on_the_guest": 1}, "lowest_empty_orbital": {"eV": 2.91, "percent_on_the_guest": 3}}, "+3": {"is_settled": false, "nearest_atoms_Å": {"N": [1.85, 1.88, 2.15, 2.49]}, "guest_off_its_site_Å": 1.69, "largest_move_of_a_host_atom_Å": 1.62, "the_cell's_moment_μB": 1, "moment_on_the_guest_μB": 0.01, "highest_filled_orbital": {"eV": 0.46, "percent_on_the_guest": 2}, "lowest_empty_orbital": {"eV": 3.45, "percent_on_the_guest": 1}}, "+2": {"is_settled": false, "nearest_atoms_Å": {"N": [1.84, 1.85, 2.51], "C": [2.57]}, "guest_off_its_site_Å": 1.57, "largest_move_of_a_host_atom_Å": 1.3, "the_cell's_moment_μB": 0, "highest_filled_orbital": {"eV": 0.07, "percent_on_the_guest": 2}, "lowest_empty_orbital": {"eV": 2.72, "percent_on_the_guest": 1}}, "0": {"is_settled": false, "nearest_atoms_Å": {"N": [1.92, 1.95, 1.97, 1.99]}, "guest_off_its_site_Å": 0.21, "largest_move_of_a_host_atom_Å": 0.63, "the_cell's_moment_μB": 2, "moment_on_the_guest_μB": 0.05, "highest_filled_orbital": {"eV": 0.2, "percent_on_the_guest": 2}, "lowest_empty_orbital": {"eV": 1.02, "percent_on_the_guest": 2}}, "-1": {"is_settled": false, "nearest_atoms_Å": {"N": [1.94, 1.94, 1.97, 2.03]}, "guest_off_its_site_Å": 0.11, "largest_move_of_a_host_atom_Å": 0.64, "the_cell's_moment_μB": 1, "moment_on_the_guest_μB": 0.02, "highest_filled_orbital": {"eV": 0.26, "percent_on_the_guest": 3}, "lowest_empty_orbital": {"eV": 1.07, "percent_on_the_guest": 2}}, "-2": {"is_settled": false, "nearest_atoms_Å": {"N": [1.94, 1.96, 1.98, 2.01]}, "guest_off_its_site_Å": 0.21, "largest_move_of_a_host_atom_Å": 0.7, "the_cell's_moment_μB": 0, "highest_filled_orbital": {"eV": 0.57, "percent_on_the_guest": 3}, "lowest_empty_orbital": {"eV": 5.99, "percent_on_the_guest": 0}}, "-4": {"is_settled": false, "nearest_atoms_Å": {"N": [1.94, 1.95, 1.96, 2.01]}, "guest_off_its_site_Å": 0.17, "largest_move_of_a_host_atom_Å": 1.11, "the_cell's_moment_μB": 0, "highest_filled_orbital": {"eV": 1.29, "percent_on_the_guest": 0}, "lowest_empty_orbital": {"eV": 5.34, "percent_on_the_guest": 0}}}}, "DD-RSH-CAM": {"moments_and_shares": "Hirshfeld's and Voronoi's, in our DFT code", "nearest_atoms_of_the_replaced_atom_Å": {"N": [1.69, 1.72, 1.73, 1.73]}, "by_charge": {"+4": {"is_settled": false, "nearest_atoms_Å": {"N": [1.83, 1.98, 2.27, 2.39]}, "guest_off_its_site_Å": 1.74, "largest_move_of_a_host_atom_Å": 1.88, "the_cell's_moment_μB": 0, "highest_filled_orbital": {"eV": 0.12, "percent_on_the_guest": 3}, "lowest_empty_orbital": {"eV": 4.78, "percent_on_the_guest": 3}}, "+3": {"is_settled": false, "nearest_atoms_Å": {"N": [1.85, 1.89, 2.15, 2.6]}, "guest_off_its_site_Å": 1.75, "largest_move_of_a_host_atom_Å": 1.68, "the_cell's_moment_μB": 1, "moment_on_the_guest_μB": 0.0, "highest_filled_orbital": {"eV": 0.43, "percent_on_the_guest": 2}, "lowest_empty_orbital": {"eV": 5.39, "percent_on_the_guest": 1}}, "+1": {"is_settled": false, "nearest_atoms_Å": {"N": [1.92, 1.97, 1.98, 2.01]}, "guest_off_its_site_Å": 0.23, "largest_move_of_a_host_atom_Å": 0.64, "the_cell's_moment_μB": 3, "moment_on_the_guest_μB": 0.06, "highest_filled_orbital": {"eV": 0.04, "percent_on_the_guest": 2}, "lowest_empty_orbital": {"eV": 2.95, "percent_on_the_guest": 2}}, "0": {"is_settled": false, "nearest_atoms_Å": {"N": [1.91, 1.94, 2.01, 2.03]}, "guest_off_its_site_Å": 0.21, "largest_move_of_a_host_atom_Å": 0.64, "the_cell's_moment_μB": 2, "moment_on_the_guest_μB": 0.03, "highest_filled_orbital": {"eV": 0.18, "percent_on_the_guest": 1}, "lowest_empty_orbital": {"eV": 3.04, "percent_on_the_guest": 1}}, "-1": {"is_settled": false, "nearest_atoms_Å": {"N": [1.93, 1.94, 1.95, 2.07]}, "guest_off_its_site_Å": 0.08, "largest_move_of_a_host_atom_Å": 0.62, "the_cell's_moment_μB": 1, "moment_on_the_guest_μB": 0.01, "highest_filled_orbital": {"eV": 0.25, "percent_on_the_guest": 2}, "lowest_empty_orbital": {"eV": 3.08, "percent_on_the_guest": 1}}, "-2": {"is_settled": false, "nearest_atoms_Å": {"N": [1.94, 1.96, 1.98, 2.0]}, "guest_off_its_site_Å": 0.18, "largest_move_of_a_host_atom_Å": 0.63, "the_cell's_moment_μB": 0, "highest_filled_orbital": {"eV": 0.54, "percent_on_the_guest": 2}, "lowest_empty_orbital": {"eV": 7.66, "percent_on_the_guest": 0}}, "-4": {"is_settled": false, "nearest_atoms_Å": {"N": [1.94, 1.96, 1.97, 2.0]}, "guest_off_its_site_Å": 0.14, "largest_move_of_a_host_atom_Å": 1.09, "the_cell's_moment_μB": 0, "highest_filled_orbital": {"eV": 1.23, "percent_on_the_guest": 0}, "lowest_empty_orbital": {"eV": 6.95, "percent_on_the_guest": 0}}}}}, "structure": {"host": {"relaxed_in": "r²SCAN", "relaxed_by": "our DFT code", "cell": {"a": 5.467, "b": 13.926, "c": 4.85}, "sites": [["Si", "8b", 0.097, 0.2023, 0], ["C", "4a", 0, 0, 0.0491], ["N", "8b", 0.0282, 0.0856, 0.0553], ["N", "8b", 0.1257, 0.228, 0.6543]], "starting_structure": "a calculated one from the Materials Project"}, "defect_in_r²SCAN": {"supercell_vectors_Å": [[10.935, 0.0, 0.0], [5.467, -6.963, -7.274], [5.467, 6.963, -7.274]], "the_16_nearest_atoms_from_the_guest_by_charge_Å": {"+2, not settled": [["N", -0.35, -0.9, 1.55], ["N", 0.98, 1.19, -1.01], ["C", 0.03, -2.06, 1.42], ["N", -2.16, -0.73, -1.23], ["N", -1.68, 1.9, -0.85], ["N", 0.97, 1.98, 1.74], ["Si", -0.12, 2.31, -1.62], ["Si", 2.51, 0.76, -1.61], ["N", 2.72, -0.9, -1.28], ["C", -2.24, -1.95, -1.31], ["N", 2.17, 1.59, 1.84], ["Si", -2.83, 0.79, -1.61], ["Si", -2.35, 2.38, 0.6], ["N", 0.46, -3.2, 1.35], ["N", -3.09, 1.23, 1.57], ["N", 0.45, -0.71, -3.65]], "-1": [["N", 0.22, 0.22, -1.9], ["N", 1.76, 0.26, 0.77], ["N", -1.2, 1.34, 0.78], ["N", -0.85, -1.76, 0.44], ["Si", -0.93, 1.3, -2.46], ["Si", 1.76, 0.07, 2.42], ["C", -0.61, -2.93, 0.27], ["Si", -1.02, 1.46, 2.43], ["Si", -2.65, 1.47, -0.02], ["Si", 1.77, 0.0, -2.49], ["Si", 2.81, 1.3, -0.01], ["N", -2.46, 1.03, -1.7], ["N", 0.23, 0.47, 3.15], ["N", 2.98, 0.98, -1.71], ["N", 2.29, -1.61, -2.35], ["N", -0.51, 2.93, -2.17]], "-2": [["N", -0.86, -1.65, 0.53], ["N", 0.27, 0.34, -1.91], ["N", 1.79, 0.38, 0.75], ["N", -1.16, 1.47, 0.76], ["C", -0.62, -2.81, 0.39], ["Si", -0.89, 1.4, -2.47], ["Si", 1.8, 0.18, 2.39], ["Si", -0.99, 1.56, 2.4], ["Si", -2.61, 1.56, -0.04], ["Si", 1.8, 0.11, -2.52], ["Si", 2.84, 1.4, -0.03], ["N", -2.43, 1.12, -1.72], ["N", 0.27, 0.58, 3.13], ["N", 3.02, 1.08, -1.73], ["N", 2.33, -1.51, -2.38], ["N", -0.49, 3.04, -2.19]], "-4, not settled": [["N", -0.8, -1.66, 0.6], ["N", 0.28, 0.33, -1.91], ["N", 1.75, 0.46, 0.76], ["N", -1.18, 1.45, 0.76], ["C", -0.62, -2.83, 0.45], ["Si", -0.91, 1.35, -2.48], ["Si", -1.0, 1.51, 2.4], ["Si", 1.82, 0.2, 2.39], ["Si", -2.64, 1.47, -0.06], ["Si", 1.8, 0.05, -2.51], ["N", -2.42, 1.02, -1.73], ["N", 0.28, 0.54, 3.12], ["Si", 2.91, 1.34, -0.04], ["N", 2.28, -1.58, -2.34], ["N", 3.02, 1.01, -1.74], ["N", -0.54, 3.02, -2.21]]}}}, "notes": {"on all the methods": ["Charges from +4 to −4 were calculated, in a supercell of 84 atoms whose images lie 10.9 Å apart. There, at one mean-value k-point, away from Γ, VASP relaxed 133 defect structures with PBEsol, and then, with r²SCAN, the best at each charge that the defect held. A relaxation stops, often at its first step in the second functional, once it is predicted to gain under 4 meV more in the first or 8 meV in the second (16 after its first step), and that gain is counted. One that runs out of steps may have up to 50 meV left. The size correction (after Kumagai and Oba) uses a static permittivity of 5.0 to 8.9 by axis. Of the structures in PBEsol, 52 began from random distortions, at charges of +2, +1, 0, −2 and −4, and five of these came to no usable end. Where PBEsol left other forms near the best there, the lowest few were relaxed in r²SCAN too. Last, eight in PBEsol began from the best structure of a nearby charge. That stage, with its finds carried to nearby charges, lowered the first supercell's own state by 1.04 eV at +1 and 0.05 eV at 0.", "Only the nearest neighbours are listed, so longer bonds may be left out.", "Every value leaves out spin–orbit coupling, which in r²SCAN hardly changes the host's gap.", "The host was relaxed with its symmetry kept. On a coarser k-mesh that both codes took, VASP's gap with the supercell's PAW files differs from our DFT code's in HSE06 by +0.001 eV (+0.0%), and in DD-RSH-CAM by +0.026 eV (+0.4%).", "DD-RSH-CAM's share of exact exchange comes from the electronic permittivity in r²SCAN, and wasn't made self-consistent. Fitted to the screening in the random-phase approximation on r²SCAN's bands, its inverse range is 1.31 Å⁻¹.", "The search can still miss a lower structure. In 91 settled defects of a random sample, twelve further random starting structures at each charge that they held lowered the least energy at some Fermi level by over 0.1 eV in 11, in r²SCAN's first supercell. The median of those falls was 0.4 eV (17% of the gap), and the largest 1.9 eV. Counting unstable charges too, 27 of 424 states fell by over 0.1 eV. This record's values include no such further random structures.", "At a charge of 0, the stage with random starts replaced the search's earlier state, for a gain of under 0.5 eV. That earlier state didn't go on to any larger supercell or hybrid, where it could be the lower. ", "To scale any error here, 0.1 eV is 1.7% of this crystal's gap in HSE06. The tests and other runs of ours that the methods' notes cite mostly used earlier builds of the programs."], "on r²SCAN": ["Aligned by the mean electrostatic potential, HSE06's valence-band top lies 0.61 eV below r²SCAN's, and its conduction-band bottom 0.23 eV above r²SCAN's, whose gap is 4.94 eV with the supercell's settings. Unless it is said below, a deep level stays put while those edges move, so its depth changes by that edge's shift.", "With r²SCAN, VASP also relaxed the states that are stable or nearly so in a larger supercell, of 168 atoms whose images lie 13.9 Å apart, and corrected them likewise. That changed their energies by −0.02 eV at +2, +0.04 eV at −1 with the hole trapped, +0.12 eV at −2 and −0.33 eV at −4. The results include those changes, while the structures and the relaxation that follows a capture are the first cell's. Any other charge takes the change of the nearest one that was repeated without a trapped carrier. Counting from the valence-band top, the first cell alone gave (+2/0) not settled; (0/−1) not settled; (−1/−2) at 2.33 eV; (−2/−4) unsettled at 5.29 eV. A still larger cell might move the formation energy by up to as much again, either way.", "The level (0/−1) isn't given: a further hole may well be held like the one before it, but this method can't show how deeply. At the level (−1/−2) the hole is localised on and around one N (one with 1 C and 1 Zn neighbours). Its energy is taken from the orbital that it empties, in the distorted cell with that orbital filled, since r²SCAN would spread it out, and moves with the valence-band top from r²SCAN to HSE06.", "At a charge of −2, it has 4 N at 1.94 to 2.02 Å, where Si had 4 N at 1.69 to 1.73 Å, and one N atom has moved 0.7 Å away from the defect's site. At a charge of −4, it has 4 N at 1.94 to 2.02 Å, where Si had 4 N at 1.69 to 1.73 Å, and 2 C atoms have moved 0.9 to 1.1 Å off their sites. At a charge of +2, it has 2 N at 1.83 Å, where Si had 4 N at 1.69 to 1.73 Å (of which 2 N are now 2.81 to 3.26 Å away), and lies 1.5 Å off the site, and 2 N atoms have moved 1.0 to 1.3 Å off their sites, and two N have formed a bond of 1.27 Å. At a charge of −1 the defect has the localised hole. 43% of its orbital is on one N, with 40% on another N nearby. The first N's bond to C, of 1.19 Å, lengthens by 0.01 Å, and its bond to Zn, of 1.94 Å, lengthens by 0.07 Å.", "By these energies the crystal can't form from N₂ at 1000 K and 1 bar (−1.03 eV for N), so, of the growths that its competing phases allow, the one that needs the least of that gas is taken, whether or not it is the best. These energies put the crystal 82 meV per atom above its competing phases of other formulas, so it is taken as level with them, which narrows the chemical potentials' range or fixes them.", "At a charge of −1 the defect can capture an electron from the conduction-band bottom, which frees 3.36 eV. The atoms then move, by 1.7 amu^½ Å in mass-weighted distance, and give 0.70 eV to phonons, so the emission peaks at 2.66 eV. Of that relaxation, 0.28 eV is the correction for the cell's size, mostly for the ions' polarisation beyond it. The motion and its forces are only those within the cell. By the forces that set off that motion, the phonons' mean energy is 98 meV, and so the Huang–Rhys factor is 7.1. That makes the band 0.62 eV wide at half its height in the cold, and 0.63 eV at 300 K. The two states' parabolas cross 2.5 eV up, which is the classical barrier to capture without light. Any error in HSE06's gap passes into these energies. Stiff modes rule the phonons' mean energy, so the Huang–Rhys factor is a lower bound. The electron is taken from its band's edge, though by this method it first traps itself in this crystal, by 1.38 eV, which would lower the zero-phonon line by as much. In our tests of an earlier version of this method in GaN, emission peaks were 0.15 to 0.9 eV too low, or 4 to 26% of its gap.", "At a charge of −3 and −4 at least one starting structure didn't settle, or moved atoms too far out for this cell, and is left out. The search stops at a charge of −4, though the defect may have room for more electrons. So a level may be missing, and the formation energy too high where the Fermi level is high.", "These further numbers aren't settled. States at a charge of +1 and 0 aren't counted, since this method can't put a further, loosely held hole on the same footing as the trapped first one. If they are counted, then by r²SCAN's own states, at +4, +3, +2, +1, 0, −1, −2 and −4, without the trapped one, (+2/+1) lies 0.69 eV inside the valence band, (+1/0) lies 0.72 eV above the valence-band top and (0/−1) lies 1.20 eV above the valence-band top. With a calculated band mass of 2.1 free-electron masses, a hydrogen-like model would bind the hole at a charge of −3 by roughly 12 eV, though it doesn't hold for so tight an orbit.", "At a charge of −4, but for the move of the conduction-band bottom to HSE06's, electrons are bound hardly more deeply than in the perfect crystal, if at all, and may lie on the host. So that charge isn't counted. By this method a hole also traps itself in the perfect crystal, by 0.30 eV, so no more than the rest of its depth binds it to the defect. Whether a charge more positive than 0 is stable isn't known, since that turns on an energy that this method can't give. Whether a charge more negative than −2 is stable isn't known, since that turns on an energy that this method can't give.", "These numbers aren't settled, and are only for information. With the Fermi level at the valence-band top, the formation energy came out at 4.43 eV at a charge of +2, 4.80 eV or less at 0 and 17.60 eV at −4. A bound isn't a run's energy, but that of the next charge with a weakly bound carrier added. Counted from the valence-band top, the runs put the level (−2/−4) at 5.07 eV.", "With the Fermi level less than 2.04 eV below the conduction-band bottom its energy is below zero, so it would form until it had pushed the Fermi level back. No growth is in equilibrium with so unstable a crystal. ", "HSE06 often makes so wide a gap too narrow, by a few tenths of an eV or, in the widest, by over 2 eV, so levels may lie further from one edge or both than is given, and one just inside the true gap may be missed. The edges' error also passes into the formation energies of charged states, and of those with a shallow or localised carrier.", "The chemical potentials rest on energies at 0 K in r²SCAN, by our DFT code, of the elements, the host and any competing phases, each relaxed within its symmetry and searched for lower magnetic states in small cells. Those phases were picked from lists of known and predicted crystals by earlier calculations and learned potentials' estimates, so one may have been missed. Unmeasured cells that seem to be only the host with a little of the guest weren't counted.", "The formation energy depends only on the difference between the two chemical potentials, and other pairs may give the same.", "This Zn has no valence electron left to give once the defect's charge is −2, so at +2 the further holes are on the host's atoms."], "on HSE06": ["Our DFT code then relaxed the perfect cell and 13 of the defect's structures in HSE06, on the same lattice. The perfect cell's atoms moved by up to 0.01 Å, which gained 0.07 eV, and the defect's structures were given the same moves beforehand. The valence-band top and the gap of 5.78 eV are HSE06's by our DFT code for the crystal's own cell, whose atoms were relaxed likewise, but on a k-mesh and with its symmetry kept. That widened the gap by 0.01 eV.", "The study in r²SCAN has these doubts. At a charge of −4, but for the move of the conduction-band bottom to HSE06's, electrons are bound hardly more deeply than in the perfect crystal, if at all, and may lie on the host. So that charge isn't counted. By this method a hole also traps itself in the perfect crystal, by 0.30 eV, so no more than the rest of its depth binds it to the defect. Whether a charge more positive than 0 is stable isn't known, since that turns on an energy that this method can't give. Whether a charge more negative than −2 is stable isn't known, since that turns on an energy that this method can't give. But for a further hole, the hybrid started only from its structures and what those became in the other hybrid, so a level beside a charge of −4 isn't settled here either.", "At each structure's end our DFT code searched for a lower electronic state, with the net spin free. The atoms were held in that search, so it can miss a state that is lower only once they have moved. For the states that count it found none more than 0.03 eV lower.", "At a charge of +4 the defect was also relaxed from the structure and spin that it first had in DD-RSH-CAM, which gave no clearly lower state that it holds tightly. At a charge of +2 the defect was also relaxed from the structure and spin that it first had in DD-RSH-CAM, which gave the state that counts, whose gain on relaxing is from there. At a charge of 0 the defect was also relaxed from the structure and spin that it first had in DD-RSH-CAM, which gave no clearly lower state that it holds tightly. At a charge of +1 the defect was also relaxed from this hybrid's state at a charge of 0, with a further hole put on another N nearby, which gave the state that counts, whose gain on relaxing is from there. It takes the larger supercell's change at 0, whatever is said of its own charge.", "With r²SCAN, VASP also relaxed the states that are stable or nearly so in a larger supercell, of 168 atoms whose images lie 13.9 Å apart, and corrected them likewise. That changed their energies by −0.02 eV at +2, +0.04 eV at −1, +0.12 eV at −2 and −0.33 eV at −4. HSE06 wasn't run in that cell, and its energies at those charges are given the same changes. Any other charge takes the change of the nearest one that was repeated without a trapped carrier. Where its own hole is spread and not trapped, that state takes the change of the one without it.", "As the Fermi level rises through the gap, the defect's charge seems to go from +4 to +3, then +2, then 0, then −1, then −2, then −4. (+4/+3) isn't settled, and came out 0.02 eV above the valence-band top and 5.76 eV below the conduction-band bottom. (+3/+2) isn't settled, and came out 0.29 eV above the valence-band top and 5.49 eV below the conduction-band bottom. (+2/0) isn't settled, and came out 0.41 eV above the valence-band top and 5.37 eV below the conduction-band bottom. It takes more than one electron at once, but there the charge +1 lies 0.01 eV higher, so near that a negative U isn't shown. (0/−1) isn't settled, and came out 0.99 eV above the valence-band top and 4.80 eV below the conduction-band bottom. (−1/−2) isn't settled, and came out 1.58 eV above the valence-band top and 4.20 eV below the conduction-band bottom. (−2/−4) isn't settled: at a charge of −3, its hole might trap itself in so polar a crystal, and no distortion that would trap it was calculated. Whatever that state's energy, the charges −2 and −4 cross 5.09 eV above the valence-band top and 0.69 eV below the conduction-band bottom. The charge of −2 may not be stable at all, since the state at a charge of −3 may lie lower.", "Counting from the valence-band top, the study from r²SCAN's energies, in HSE06's gap of 5.77 eV on r²SCAN's structure, has (+2/0) not settled; (0/−1) not settled; (−1/−2) at 2.41 eV; (−2/−4) unsettled at 5.07 eV. That study's energy at a charge of −1 isn't plain r²SCAN's, whose self-interaction tends to spread a carrier. The trapped hole's energy is taken from its orbital, as calculated in the same structure without that carrier. Not all of that study's levels are settled.", "At a charge of −2, it has 4 N at 1.94 to 2.01 Å, where Si had 4 N at 1.69 to 1.73 Å. At a charge of −1, with one unpaired electron and 80% of the atoms' spin on two N, it has 4 N at 1.94 to 2.03 Å, where Si had 4 N at 1.69 to 1.73 Å. At a charge of 0, with two unpaired electrons and 72% of the atoms' spin on three N, it has 4 N at 1.92 to 1.99 Å, where Si had 4 N at 1.69 to 1.73 Å. At a charge of −4, it has 4 N at 1.94 to 2.01 Å, where Si had 4 N at 1.69 to 1.73 Å, and 2 C atoms have moved 0.9 to 1.1 Å off their sites. At a charge of +2, it has 2 N at 1.85 Å, where Si had 4 N at 1.69 to 1.73 Å (of which 2 N are now 2.86 to 3.32 Å away), and lies 1.6 Å off the site, and 2 N atoms have moved 1.0 to 1.3 Å off their sites, and two N have formed a bond of 1.24 Å.", "The defect's own relaxation in HSE06 gained 2.83 eV at +4, 1.17 eV at +3, 0.12 eV at +2, 0.43 eV at +1, 0.26 eV at 0, 0.02 eV at −1, 0.01 eV at −2 and 0.02 eV at −4. With self-interaction taken out, the study in r²SCAN traps a hole 2.41 eV from the valence-band top, at a charge of −1. Methods can differ by half an eV or more on such a carrier, even on one structure.", "The following capture's numbers are only for information, and aren't settled, since its level isn't. At a charge of −1 the defect can capture an electron from the conduction-band bottom, which frees 4.20 eV. The atoms then move, by 1.7 amu^½ Å in mass-weighted distance, and give 0.66 eV to phonons, so the emission peaks at 3.54 eV. Of that relaxation, 0.22 eV is the correction for the cell's size, mostly for the ions' polarisation beyond it. The motion and its forces are only those within the cell. By the forces that set off that motion, the phonons' mean energy is 94 meV, and so the Huang–Rhys factor is 7.0. That makes the band 0.59 eV wide at half its height in the cold, and 0.60 eV at 300 K. The two states' parabolas cross 4.8 eV up, which is the classical barrier to capture without light. Any error in HSE06's gap passes into these energies.", "At a charge of −3 and −4 at least one starting structure didn't settle, or moved atoms too far out for this cell, and is left out. That near the valence-band top, and at so high a charge, (+4/+3) and (+3/+2) may not lie in the gap at all, given the error of the correction for the cell's size. The search stops at a charge of −4, though the defect may have room for more electrons. So a level may be missing where the Fermi level is high.", "HSE06 often makes so wide a gap too narrow, by a few tenths of an eV or, in the widest, by over 2 eV, so levels may lie further from one edge or both than is given, and one just inside the true gap may be missed.", "The search can miss holes that are trapped on separate anions, and the hybrid was given a further start for them only where its notes say so, on one choice of atoms. So a state with several holes may lie lower than any here, by some tenths of an eV or more, which would move or add levels on the valence band's side.", "A further hole began with its spin parallel to the others. ", "This Zn has no valence electron left to give once the defect's charge is −2, so at +2 the further holes are on the host's atoms."], "on DD-RSH-CAM": ["Our DFT code then relaxed the perfect cell and 13 of the defect's structures in DD-RSH-CAM, on the same lattice. The perfect cell's atoms moved by up to 0.05 Å, which gained 0.35 eV, and the defect's structures were given the same moves beforehand. The valence-band top and the gap of 7.46 eV are DD-RSH-CAM's by our DFT code for the crystal's own cell, whose atoms were relaxed likewise, but on a k-mesh and with its symmetry kept. That widened the gap by 0.04 eV. DD-RSH-CAM's share of exact exchange falls from 100% at short range to 30% at long range, which is the inverse of the crystal's electronic permittivity, and is half way between at 0.4 Å.", "The study in r²SCAN has these doubts. At a charge of −4, but for the move of the conduction-band bottom to HSE06's, electrons are bound hardly more deeply than in the perfect crystal, if at all, and may lie on the host. So that charge isn't counted. By this method a hole also traps itself in the perfect crystal, by 0.30 eV, so no more than the rest of its depth binds it to the defect. Whether a charge more positive than 0 is stable isn't known, since that turns on an energy that this method can't give. Whether a charge more negative than −2 is stable isn't known, since that turns on an energy that this method can't give. The hybrid started only from its structures and what those became in the other hybrid, so a level beside a charge of −4 isn't settled here either.", "At each structure's end our DFT code searched for a lower electronic state, with the net spin free. The atoms were held in that search, so it can miss a state that is lower only once they have moved. For the states that count it found none more than 0.03 eV lower.", "At a charge of +4 the defect was also relaxed from the structure and spin that it first had in HSE06, which gave the state that counts, whose gain on relaxing is from there. At a charge of +3 the defect was also relaxed from the structure and spin that it first had in HSE06, which gave the state that counts, whose gain on relaxing is from there. At a charge of +2 the defect was also relaxed from the structure and spin that it first had in HSE06, which gave no clearly lower state that it holds tightly. At a charge of 0 the defect was also relaxed from the structure and spin that it first had in HSE06, which gave the state that counts, whose gain on relaxing is from there.", "With r²SCAN, VASP also relaxed the states that are stable or nearly so in a larger supercell, of 168 atoms whose images lie 13.9 Å apart, and corrected them likewise. That changed their energies by −0.02 eV at +2, +0.04 eV at −1, +0.12 eV at −2 and −0.33 eV at −4. DD-RSH-CAM wasn't run in that cell, and its energies at those charges are given the same changes. Any other charge takes the change of the nearest one that was repeated without a trapped carrier. Where its own hole is spread and not trapped, that state takes the change of the one without it.", "As the Fermi level rises through the gap, the defect's charge seems to go from +4 to +3, then +1, then 0, then −1, then −2, then −4. (+4/+3) isn't settled, and came out 0.53 eV above the valence-band top and 6.93 eV below the conduction-band bottom. (+3/+1) isn't settled, and came out 1.14 eV above the valence-band top and 6.32 eV below the conduction-band bottom. It takes more than one electron at once (negative U), and there the charge +2 lies 0.33 eV higher. (+1/0) isn't settled, and came out 1.46 eV above the valence-band top and 6.00 eV below the conduction-band bottom. (0/−1) isn't settled, and came out 2.00 eV above the valence-band top and 5.45 eV below the conduction-band bottom. (−1/−2) isn't settled, and came out 2.57 eV above the valence-band top and 4.89 eV below the conduction-band bottom. (−2/−4) isn't settled: at a charge of −3, its hole might trap itself in so polar a crystal, and no distortion that would trap it was calculated. Whatever that state's energy, the charges −2 and −4 cross 6.11 eV above the valence-band top and 1.35 eV below the conduction-band bottom. The charge of −2 may not be stable at all, since the state at a charge of −3 may lie lower.", "Counting from the valence-band top, the study from r²SCAN's energies, in HSE06's gap of 5.8 eV, has (+2/0) not settled; (0/−1) not settled; (−1/−2) at 2.41 eV; (−2/−4) unsettled at 5.07 eV. That puts (−1/−2) 3.36 eV below HSE06's conduction-band bottom. That study's energy at a charge of −1 isn't plain r²SCAN's, whose self-interaction tends to spread a carrier. The trapped hole's energy is taken from its orbital, as calculated in the same structure without that carrier. Not all of that study's levels are settled.", "At a charge of −2, it has 4 N at 1.94 to 2.00 Å, where Si had 4 N at 1.69 to 1.73 Å. At a charge of −1, with one unpaired electron and 85% of the atoms' spin on two N, it has 4 N at 1.93 to 2.07 Å, where Si had 4 N at 1.69 to 1.73 Å. At a charge of 0, with two unpaired electrons and 80% of the atoms' spin on three N, it has 4 N at 1.91 to 2.03 Å, where Si had 4 N at 1.69 to 1.73 Å. At a charge of −4, it has 4 N at 1.94 to 2.00 Å, where Si had 4 N at 1.69 to 1.73 Å, and 2 C atoms have moved 0.9 to 1.1 Å off their sites. At a charge of +1, with three unpaired electrons and 78% of the atoms' spin on four N, it has 4 N at 1.92 to 2.01 Å, where Si had 4 N at 1.69 to 1.73 Å.", "At a charge of +2 it can rearrange, but the best such structure that was found misses being stable by 0.33 eV where it comes nearest: it has 2 N at 1.85 to 1.88 Å, where Si had 4 N at 1.69 to 1.73 Å (of which 2 N are now 3.03 to 3.47 Å away), and lies 1.7 Å off the site, and one N atom has moved 1.4 Å off its site, and two N have formed a bond of 1.23 Å.", "The defect's own relaxation in DD-RSH-CAM gained 0.18 eV at +4, 0.13 eV at +3, 0.75 eV at +2, 0.39 eV at +1, 0.08 eV at 0, 0.37 eV at −1, 0.11 eV at −2 and 0.13 eV at −4. With self-interaction taken out, the study in r²SCAN traps a hole 2.41 eV from the valence-band top, at a charge of −1. Methods can differ by half an eV or more on such a carrier, even on one structure.", "The following capture's numbers are only for information, and aren't settled, since its level isn't. At a charge of −1 the defect can capture an electron from the conduction-band bottom, which frees 4.89 eV. The atoms then move, by 1.8 amu^½ Å in mass-weighted distance, and give 0.79 eV to phonons, so the emission peaks at 4.10 eV. Of that relaxation, 0.23 eV is the correction for the cell's size, mostly for the ions' polarisation beyond it. The motion and its forces are only those within the cell. By the forces that set off that motion, the phonons' mean energy is 95 meV, and so the Huang–Rhys factor is 8.2. That makes the band 0.65 eV wide at half its height in the cold, and 0.66 eV at 300 K. The two states' parabolas cross 5.3 eV up, which is the classical barrier to capture without light. Any error in DD-RSH-CAM's gap passes into these energies.", "At a charge of −3 and −4 at least one starting structure didn't settle, or moved atoms too far out for this cell, and is left out. The search stops at a charge of −4, though the defect may have room for more electrons. So a level may be missing where the Fermi level is high.", "The search can miss holes that are trapped on separate anions, and the hybrid was given a further start for them only where its notes say so, on one choice of atoms. So a state with several holes may lie lower than any here, by some tenths of an eV or more, which would move or add levels on the valence band's side."]}, "run_times": ["HSE06 single point, with a search for lower states, in our DFT code, 2 runs (84 atoms): 70 to 339 s each on 8 vCPUs (AMD EPYC, Intel Xeon).", "HSE06 relaxation, with a search for lower states, in our DFT code, 15 runs (84 atoms): 317 to 8,893 s each on 8 vCPUs (AMD EPYC, Intel Xeon).", "HSE06 band edges of the host in our DFT code (14 atoms): 15 s on 16 vCPUs (AMD EPYC).", "HSE06 relaxation of the host's own cell in our DFT code (14 atoms): 46 s on 8 vCPUs (Intel Xeon).", "HSE06 band edges of the host in our DFT code (14 atoms): 40 s on 8 vCPUs (AMD EPYC).", "DD-RSH-CAM single point, with a search for lower states, in our DFT code, 2 runs (84 atoms): 108 to 1,640 s each on 8 vCPUs (AMD EPYC, Intel Xeon).", "DD-RSH-CAM relaxation, with a search for lower states, in our DFT code, 15 runs (84 atoms): 668 to 6,916 s each on 8 vCPUs (AMD EPYC, Intel Xeon).", "DD-RSH-CAM band edges of the host in our DFT code (14 atoms): 22 s on 16 vCPUs (AMD EPYC).", "DD-RSH-CAM relaxation of the host's own cell in our DFT code (14 atoms): 86 s on 8 vCPUs (AMD EPYC).", "DD-RSH-CAM band edges of the host in our DFT code (14 atoms): 120 s on 8 vCPUs (Intel Xeon).", "HSE06 single point of a reference in our DFT code, 2 runs (2 atoms): 13 to 49 s each on 8 vCPUs (AMD EPYC).", "r²SCAN single point, with a search for lower states, in our DFT code, 5 runs (84 atoms): 40 to 148 s each on 8 vCPUs (AMD EPYC, Intel Xeon).", "r²SCAN single point of a reference in our DFT code, 2 runs (2 atoms): 3 to 8 s each on 8 vCPUs (AMD EPYC)."]}